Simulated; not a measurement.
{"formula": "C12H12CdCl2N2O2", "space_group": "P-1", "property": "band gap under pressure", "method": {"name": "r²SCAN+rVV10, from cells of slightly less and more volume with the shape and atoms relaxed, at 0 K", "program": "dft", "known_error": "In our tests of r²SCAN on nine mostly stiff crystals without moments, the gap's dE/d ln V was on average 1.0 eV from the measured one and its dE/dP 7 meV per GPa, though a soft crystal's error per GPa can be many times that."}, "notes": ["Its molecules, chains or layers are only weakly bound to one another, so the modulus, and any slope per GPa, is rough.", "The remaining notes are on the crystal's structure and ground state.", "The gap in r²SCAN+rVV10 is typically 20 to 30% too narrow, by our tests."], "values": {"gap_slope_with_pressure_meV_per_GPa": -155, "gap_slope_with_log_volume_eV": 3.35, "least_direct_gap_slope_with_log_volume_eV": 1.68, "hydrostatic_bulk_modulus_GPa": 21.6}, "structure": {"cell": {"a": 3.853, "b": 7.893, "c": 9.94, "alpha": 84.09, "beta": 82.65, "gamma": 83.68}, "sites": [["N", "2i", 0.0152, 0.2154, 0.8044], ["H", "2i", 0.0288, 0.6018, 0.0533], ["H", "2i", 0.0793, 0.9075, 0.6972], ["H", "2i", 0.1955, 0.5969, 0.766], ["H", "2i", 0.184, 0.41, 0.3173], ["H", "2i", 0.4068, 0.6062, 0.1332], ["H", "2i", 0.3437, 0.7023, 0.5309], ["Cd", "1a", 0, 0, 0], ["C", "2i", 0.0201, 0.5129, 0.7345], ["C", "2i", 0.1206, 0.6152, 0.1507], ["C", "2i", 0.1922, 0.2409, 0.6866], ["C", "2i", 0.2687, 0.9464, 0.6127], ["C", "2i", 0.3564, 0.1147, 0.5943], ["C", "2i", 0.4128, 0.8327, 0.519], ["O", "2i", 0.2223, 0.4048, 0.6365], ["Cl", "2i", 0.4186, 0.178, 0.1001]], "relaxed_in": "r²SCAN+rVV10", "starting_structure": "a measured one from the Crystallography Open Database"}, "ground_state": {"method": "r²SCAN+rVV10", "program": "dft", "energy_above_hull_meV_per_atom": 215, "band_gap_eV": 2.88, "magnetic_order": "none"}, "notes_on_the_results": {"notes": ["With 2% less and more volume (steps of 0.02 in ln V), and the shape and atoms relaxed, the pressure changes by +0.47 and −0.39 GPa, which is a bulk modulus of 21.6 GPa. Each 1% of volume changes a by 0.37%, b by 0.39% and c by 0.29%, and the angles too.", "The r²SCAN+rVV10 gap changes by −69 meV when squeezed and by +65 meV when stretched, so dE/d ln V is 3.35 eV and dE/dP is −155.2 meV per GPa.", "The least direct gap changes by −35 meV when squeezed and by +32 meV when stretched, so its dE/d ln V is 1.68 eV and its dE/dP is −77.7 meV per GPa."]}, "run_times": {"this_property": ["r²SCAN+rVV10 relaxation in a fixed cell, 11 runs (31 atoms, 144 k-points): from 17 s (1 step) to 57 s (9 steps) on 16 vCPUs (AMD EPYC), summing to 7.3 min.", "r²SCAN+rVV10 single point with band energies, 3 runs (31 atoms, 36 k-points, bands at 38 k-points): 11 to 12 s each on 16 vCPUs (AMD EPYC), summing to 34 s.", "Together these used 2.1 vCPU-hours."]}}